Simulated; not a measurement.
{"film": "Ru", "face": "Ru(0001)", "precursor": "Ru3(CO)12", "co_reactants": ["CH3CH2I", "H2"], "about": "A calculated cycle of thermal atomic layer deposition (ALD), in growth on one face of the film itself, so it says nothing of nucleation on another material. Its values are calculated, and use a measurement only where they say so. The precursor and the process may never have been tried, and volatility wasn't calculated. * marks an adsorbed species, (g) a gas and (s) a solid. Formulas show which atoms are joined, and no multiple bonds.", "caveat": "In rev-vdW-DF2's tests of this slab with Cl, CO and an adatom, a finer k-mesh than the energies' moved an energy of adsorption by up to 0.01 eV (0.5%), a wider cell (where the site was the same) by 0.01 eV (0.6%), and more held layers by 0.07 eV (3.3%), where the percentages are of those energies' mean size.", "series": ["Thermal ALD on Ru(0001) with CH3CH2I and then H2, in which the metal's precursor changes", "Thermal ALD on Ru(0001) from Ru3(CO)12, in which the co-reactant changes", "Thermal ALD from Ru3(CO)12 and CH3CH2I and then H2, in which the film or its face changes"], "conditions": "Ru3(CO)12 at 10 Pa for 2 s, then CH3CH2I at 100 Pa for 10 s, then H2 at 100 Pa for 10 s, each followed by 5 s in vacuum. Single Ru(CO)4 units are in equilibrium with larger molecules, which are taken to land as such units with no barrier.", "method": {"slab": "The slab was cut from the crystal at rev-vdW-DF2's lattice (a = 2.711, c = 4.276 Å), and is 6.4 Å thick, with its lowest 50% of atoms held.", "dft": "Plane-wave PAW DFT in our DFT code. Each adsorbed fragment and each step was calculated alone on a slab about 11 to 14 Å wide. Learned potentials proposed poses and paths, and rev-vdW-DF2 gave the structures and the adsorbates' harmonic vibrations. r²SCAN+rVV10, optB88-vdW and RPBE are single points on those. optB88-vdW is close kin to rev-vdW-DF2, so their agreement shows little. RPBE has no dispersion, and can leave a molecule unbound on those structures, which acts as a false barrier to its landing, so its kinetics means little for bulky precursors.", "network": "The steps were listed by rule: the loss of each ligand, the scissions of small fragments, chosen transfers of H and of ligands, and the ways to volatile products. A step outside that list may be faster. A metal complex or silane that any of our cycles doses is taken only in the pose in which it lands, even where a step makes it on the face. Some have a form that is lower by 0.2 to about 2 eV, so such a step can be far too slow. A larger ligand breaks down only by the one or two routes that a rough search with the learned potential PET-MAD found easiest, and takes H in one order. That choice matters: for one Ru precursor, adding other cycles' carbon fragments cut the growth 7 to 600 times, and the precursor's own deposition thousands of times.", "rates": "Harmonic transition-state theory, on the adsorbates' own modes less a saddle's lowest, with those under 50 cm⁻¹ raised to that, and ideal gases with their full entropy. There's no tunnelling, and equivalent paths count once. Diffusion and a molecule's landing in its adsorbed state are assumed to have no barrier. An atom joins or leaves a solid, with no barrier, as a bare adatom. On a flat face a lone one usually lies well above the solid, so the last ligand may leave more easily at a real step or island. A metal atom can also do so with one of the face's O, as at a kink, and in a further run with one halogen. Either can give etching, which may or may not be real. Where DFT's layers of a compound film's own elements, or of Al or Zn, gather into islands, atoms also pass straight between those and the solids, which can speed etching as well as growth, though a step's values are a lone adatom's. Other atoms first have to leave theirs.", "simulation": "Our own mean-field rate equations, with 15 sites a nm² and nothing fitted to measurements, ran from the clean face for up to 100 cycles. Residues can go on building up for thousands, so even a growth that isn't marked as still changing may later fall, or stop. By-products never return, one with a metal, Si or B but no C or H leaves no faster than its vapour pressure in that functional allows (where it isn't also a reactant, and the calculated solids and 100 Pa of O2 can make it up; RPBE's is often many powers of ten above the others', and can give false etching), and the face keeps its structure. In a cycle, residues stay on top and block the face, and a solid that their chemical potentials favour is only noted. The precursor was also run by itself, on the steps that all its cycles on this face share, and once more with its metal's carbides, nitrides, oxides and phosphides free to grow and one atomic layer of the film within reach. Any carbon of its own can also become graphite, with no barrier, in a third such run, and in no other. In those three its own O, and its N except on a nitride, are crowded as its other fragments are. No other solid has a surface of its own, so the model can miss the growth of an oxide that ends a real window. The cycles ended sooner only where they repeated exactly, or were very slow to integrate. Any others are marked as still changing if their deposit varied by over 5% plus 0.005 atoms a nm² in the last 30, unless they swing. A swing's mean can depend on the time steps. Bare foreign adatoms that are under 1e-20 a site name no solid, unless the face also holds islands of them, or bare carbon chains.", "crowding": "A fragment's binding weakens as in DFT's layers of it, or of one with the same two or more atoms other than H, and steeply beyond the densest, which a small cell can make too sharp for a large ligand. Any other, and NH3, is raised by the layer's spreading pressure times its van der Waals footprint, and if it's volatile by at most its binding. Any attraction in DFT's layers is left out, unless single atoms gather into islands. A gas with a calculated vapour pressure counts as volatile above 1e-4 Pa, a sharp switch that can itself start or stop the growth. Only this cycle's own layers lend their curves, so another cycle on this face may crowd the same fragment differently. A molecule that may lie on top of the layer takes almost no room, so one that evaporates slowly can pile up past a layer. A metal complex's saddle is raised as its reactants are, and any other by the mean of its two sides. There are no hydrogen bonds between unlike species, so NH3 and H2O are hindered too much. In 5678 of our rev-vdW-DF2 calculations of a fragment or a saddle in a layer of another, made after this rule was chosen, the mean rise was 0.52 eV, and 0.80 eV by this rule, whose mean error was 0.50 eV (77% of the rises' mean size). 40% of those layers were of O, CO, Cl or F, and 75% on pure metals. A full layer can jam, since a step's products need their whole size in it, which can give a false lack of growth. Growth can be very sensitive to those sizes: making one residue 7% smaller cut one cycle's a hundredfold, and giving fragments that differ only in H their own sizes, in place of one, moved some onsets by over 200 K, in several functionals alike. The model also assumes that H crowds only H, that bare metal atoms crowd only each other, that a co-reactant's own O, N, halogen, Si, B, Al or Zn species crowd only each other (but for O beside a halide or oxide precursor), and that all the rest crowd each other. In DFT's layers those groups do crowd each other. The assumption stands in for a real layer's defects and for reactions on top of it, so the groups' amounts can add up to more than a real face holds. One further run has a single group. Where a layer was calculated in two cells, and its lone fragment binds more strongly in the wider one than in the narrower, that gain is left out, as is any smaller repulsion."}, "checks_against_measurements": ["This model missed our pass mark against published processes (70% of each outcome right, and temperatures within 50 K, better than guessing their median and 75% in order). So did an earlier version, whose cases guided its changes. It ran at its own doses, on flat faces, and is fitted to no case, but wasn't built blind to any. Growth counted, self-limited or not, at any temperature that the paper tried, unless one foreign solid stayed favoured. The figures are rev-vdW-DF2's. Its new cases are too few for a pass. Of 6 processes that grew the metal, it grew it in 3, but all of those are just old cases with one more dose. In 6 that grew an oxide or a nitride, it grew no metal, but nothing else either. For 7 precursors, its temperatures of decomposition were a mean 219 K from the published ones (42% of the absolute temperature; +162 K with its sign), or 120 K (23%; +40 K) if their carbon can become graphite, against 85 K for guessing their median. Many of the published ones are only upper bounds, and one is disputed. On the old cases, which are no test of the changes, it grew the metal in 19 of the 24 that did (RPBE in 4, and rev-vdW-DF2 in 2 if every adsorbate crowds every other), and wrongly in 3 of the 11 that didn't. It was off by 78 K (16%; +58 K) in 18 lowest reported temperatures of growth, against 47 K for guessing, and by 267 K (50%; +255 K) in 8 of decomposition, or 126 K (24%; +37 K) with graphite, against 86 K. Temperatures outside 50 to 650 °C count as those ends, and without graphite 9 of the 15 precursors didn't decompose below 650 °C. Most of the processes that grew the metal burn the ligands of Ru, Rh or Ir, and none confirms the model's growth from a chloride, or of a silicide or an aluminide.", "Against the tabulated enthalpies of 26 whole reactions of 12 precursors (halides, carbonyls and RuO₄), for each molecule of precursor, the mean absolute error was 1.57 eV (47% of the mean size) in rev-vdW-DF2, 1.59 (47%) in r²SCAN+rVV10, 1.94 (57%) in optB88-vdW and 1.76 (52%) in RPBE. Every one was too far uphill in every method, so the methods' spread doesn't show this error. VASP repeated three of them in all but RPBE, and was a further 0.05 to 0.36 eV uphill (2% to 13% of the error). In rev-vdW-DF2, 93 differences between them of over 0.3 eV (5.1 on average) were 15% off, and 95% had the right sign. So rev-vdW-DF2 missed our pass mark (0.5 eV and 15%). For 3 that burn two precursors' ligands, the mean absolute error was 5.53 eV (8.9% of the mean size) in rev-vdW-DF2, 4.46 (7.1%) in r²SCAN+rVV10, 5.67 (9.1%) in optB88-vdW and 4.88 (7.8%) in RPBE. So rev-vdW-DF2 missed our pass mark (the same).", "Against 15 barriers of small molecules on Ru, Rh, Ir and NiAl, derived from measurements (three are those of functionals that match molecular beams, one of them RPBE), the mean absolute error was 0.41 eV (46% of the mean size) in rev-vdW-DF2, 0.50 (55%) in r²SCAN+rVV10, 0.35 (39%) in optB88-vdW and 0.16 (18%) in RPBE. On average rev-vdW-DF2 put the 7 from the gas 0.56 eV (77%) too low, the 5 splittings on the surface 0.29 eV (31%) too low and the 3 recombinations 0.28 eV (22%) too high. In rev-vdW-DF2, 29 differences between them of over 0.2 eV (0.87 on average) were 58% off, and 86% had the right sign. So rev-vdW-DF2 missed our pass mark (0.2 eV and 25%, with differences under 50% off and 85% right in sign). RPBE met it. Trends between faces are barely tested. No measured case had a halogen, a precursor or a large ligand, or was on Mo or a silicide.", "Against 9 binding energies of H, O and small molecules on Ru, Rh and Ir, derived from measurements, the mean absolute error was 0.33 eV (29% of the mean size) in rev-vdW-DF2, 0.49 (43%) in r²SCAN+rVV10, 0.33 (29%) in optB88-vdW and 0.29 (25%) in RPBE. In rev-vdW-DF2, all of them were too strong. RPBE's error is mostly that of NH₃ and two alkanes, which it binds too weakly or not at all. In rev-vdW-DF2, 7 differences between them of over 0.2 eV (0.61 on average) were 25% off, and 100% had the right sign. So rev-vdW-DF2 missed our pass mark (0.2 eV and 25%, with differences under 50% off and 85% right in sign). Trends between faces are barely tested. No measured case had a halogen, a precursor or a large ligand, or was on Mo or a compound."], "this_network": {"fragments": 48, "steps": {"with a saddle": 64, "with no saddle on their lowest proposed path": 2, "with an estimated top": 4, "dropped, since a fragment of theirs falls apart by itself": 2}, "layers": 11}, "how_steps_are_given": "Each functional's list is the reaction energy and the barrier (electronic, in eV), and log10 of the rate constant per second at 200, 300 and 400 °C. All are for the bare face, and count from reactants that lie apart, so crowding changes them. A rate is the constant times each reactant's coverage, and a landing's is for one site at its dose's pressure. The bonds and the prefactor are rev-vdW-DF2's, and the prefactor goes with the electronic barrier at 300 °C. The lists of fastest steps rank only scissions, chosen transfers and desorption, and not additions or most other reverse steps, which may be faster.", "cycle": {"simulation": "rev-vdW-DF2's at 75 °C", "outcome": "unlimited growth, with solid C favoured", "its last cycle's balance for each Ru atom, to two figures, without traces but with side reactions, which an endless supply of gas can make huge": "0.33 Ru3(CO)12(g) → Ru(s) + 4 CO(g)", "route": "One closed route along that cycle's net flows, for one unit of Ru. Others run beside it, so its net reaction needn't be the balance. On balance this route takes up no CH3CH2I and H2.", "net": {"reaction": "1/3 Ru3(CO)12(g) → Ru(s) + 4 CO(g)", "electronic energy, and free energy at 200, 300 and 400 °C with each gas at 1 bar, in eV": {"rev-vdW-DF2": [3.2, 0.4, -0.13, -0.66], "r²SCAN+rVV10": [3.44, 0.64, 0.11, -0.41], "optB88-vdW": [3.18, 0.38, -0.15, -0.68], "RPBE": [2.75, -0.05, -0.58, -1.11]}, "agreement": "The functionals disagree on the sign at 300 °C, where they differ by up to 0.69 eV, or 285% of its mean size.", "by_other_methods": {"about": "Enthalpy at 298 K, partly from measurement. The gases and the solid's free atoms are in each method, in Gaussians, with rev-vdW-DF2's vibrations. The atoms condense by their elements' measured enthalpies of sublimation (CRC Handbook, 2000), and a compound forms from its elements in rev-vdW-DF2. It has no spin–orbit coupling, whose lowering of a heavy atom would put deposition further downhill. No rate or simulation uses it. Against the tabulated enthalpies of 12 reductions of gaseous halides and oxides by H₂, the mean absolute error was 0.46 eV (20% of the mean size) in ωB97M-V, 0.55 (23%) in ωB97M(2) and 0.35 (15%) in CCSD(T). So ωB97M-V missed our pass mark (0.5 eV and 15%). On the 26 reactions by which the slabs' methods were checked, the mean absolute error was 0.72 eV (21% of the mean size) in ωB97M-V, 0.85 (25%) in ωB97M(2) and 0.32 (9.4%) in CCSD(T). On the 3 that burn ligands, the mean absolute error was 1.68 eV (2.7% of the mean size) in ωB97M-V, 1.68 (2.7%) in ωB97M(2) and 0.32 (2.1%) in CCSD(T) (on the 1 that gave a value). No scored case had Rh or Ir.", "enthalpy_at_25_°C_eV": {"ωB97M-V": 1.38, "ωB97M(2)": 2.49}}}, "doses": [{"dose": "Ru3(CO)12", "sum": "1/3 Ru3(CO)12(g) + 4 CO* → Ru(CO)4* + 4 CO(g)", "steps": [{"step": "Ru3(CO)12(g) → 3 Ru(CO)4*", "times": "1/3", "rev-vdW-DF2": [-8.9, 0.0, 3.5, 3.4, 1.7], "r²SCAN+rVV10": [-10.4, 0.0, 3.5, 3.5, 3.3], "optB88-vdW": [-8.04, 0.0, 3.5, 3.4, 1.8], "RPBE": [-4.17, 0.0, -3.2, -6.9, -9.4]}, {"step": "CO* → CO(g)", "times": "4", "rev-vdW-DF2": [2.03, 2.03, -5.3, -1.7, 0.8], "r²SCAN+rVV10": [2.22, 2.22, -7.3, -3.4, -0.6], "optB88-vdW": [1.99, 1.99, -4.8, -1.3, 1.1], "RPBE": [1.65, 1.65, -1.2, 1.7, 3.7], "log10_prefactor": 16.2}]}, {"dose": "CH3CH2I", "sum": "Ru(CO)4* → Ru(s) + 4 CO*", "steps": [{"step": "Ru(CO)4* → Ru(CO)3* + CO*", "rev-vdW-DF2": [-0.49, 0.24, 11.0, 11.5, 11.9], "r²SCAN+rVV10": [-0.46, 0.36, 9.8, 10.5, 11.0], "optB88-vdW": [-0.59, 0.1, 12.5, 12.8, 12.9], "RPBE": [-0.72, 0.0, 13.0, 13.1, 13.1], "bonds_at_the_saddle": "Ru–O 2.75 Å", "log10_prefactor": 13.6}, {"step": "Ru(CO)3* → Ru(CO)2* + CO*", "note": "Its top isn't a converged saddle, but is held where a learned potential's was.", "rev-vdW-DF2": [-0.11, 0.21, 11.0, 11.3, 11.6], "r²SCAN+rVV10": [-0.18, 0.24, 10.7, 11.1, 11.4], "optB88-vdW": [-0.08, 0.23, 10.8, 11.2, 11.5], "RPBE": [-0.05, 0.26, 10.4, 10.9, 11.2], "log10_prefactor": 13.2}, {"step": "Ru(CO)2* → Ru(CO)* + CO*", "rev-vdW-DF2": [0.18, 0.41, 9.1, 9.9, 10.5], "r²SCAN+rVV10": [0.25, 0.51, 8.0, 9.0, 9.7], "optB88-vdW": [0.07, 0.33, 10.0, 10.6, 11.1], "RPBE": [-0.23, 0.13, 12.1, 12.4, 12.6], "bonds_at_the_saddle": "Ru–O 3.27 Å", "log10_prefactor": 13.5}, {"step": "Ru(CO)* → Ru* + CO*", "rev-vdW-DF2": [-0.19, 0.27, 10.0, 10.5, 10.9], "r²SCAN+rVV10": [-0.21, 0.27, 9.9, 10.5, 10.8], "optB88-vdW": [-0.22, 0.26, 10.1, 10.5, 10.9], "RPBE": [-0.22, 0.31, 9.6, 10.2, 10.6], "bonds_at_the_saddle": "Ru–C 2.84 Å", "log10_prefactor": 12.9}, {"step": "Ru* → Ru(s)", "reaction_energy_eV": {"rev-vdW-DF2": -1.34, "r²SCAN+rVV10": -1.37, "optB88-vdW": -1.26, "RPBE": -1.24}}]}]}, "competing_reactions": {"fastest_steps_of_each_reactant_and_ligand": {"Ru(CO)4*": [{"step": "Ru(CO)4* → Ru(CO)3* + CO*", "values": "as above"}, {"step": "Ru(CO)4* → Ru(CO)4(g)", "rev-vdW-DF2": [4.19, 4.19, -25.0, -17.3, -11.9], "r²SCAN+rVV10": [4.85, 4.85, -32.2, -23.2, -16.9], "optB88-vdW": [3.91, 3.91, -22.1, -14.8, -9.8], "RPBE": [2.11, 2.11, -3.0, 1.0, 3.7], "log10_prefactor": 19.5}], "CH3CH2I*": [{"step": "CH3CH2I* → C2H5* + I*", "note": "In DFT further bonds parted beyond its top.", "rev-vdW-DF2": [-1.63, 0.1, 12.6, 12.7, 12.8], "r²SCAN+rVV10": [-1.84, 0.13, 12.3, 12.5, 12.6], "optB88-vdW": [-1.51, 0.11, 12.5, 12.7, 12.7], "RPBE": [-1.32, 0.16, 12.0, 12.2, 12.4], "bonds_at_the_saddle": "C–I 2.59 Å", "log10_prefactor": 13.6}, {"step": "CH3CH2I* → C2H4* + H* + I*", "note": "In DFT further bonds parted beyond its top. No minimum was found for CH2CH2I*, whose pieces stand for it.", "rev-vdW-DF2": [-2.09, 0.1, 12.6, 12.7, 12.8], "r²SCAN+rVV10": [-2.39, 0.13, 12.3, 12.5, 12.6], "optB88-vdW": [-1.86, 0.11, 12.5, 12.6, 12.7], "RPBE": [-1.54, 0.17, 12.0, 12.2, 12.3], "bonds_at_the_saddle": "C–H 1.17 Å", "log10_prefactor": 13.6}, {"step": "CH3CH2I* → CH3CH2I(g)", "rev-vdW-DF2": [1.43, 1.43, 1.5, 4.0, 5.7], "r²SCAN+rVV10": [1.64, 1.64, -0.8, 2.1, 4.1], "optB88-vdW": [1.4, 1.4, 1.8, 4.3, 6.0], "RPBE": [0.44, 0.44, 12.0, 12.7, 13.1], "log10_prefactor": 16.6}], "H2*": [{"step": "H2* → 2 H*", "rev-vdW-DF2": [-0.71, 0.04, 13.0, 13.1, 13.1], "r²SCAN+rVV10": [-0.77, 0.02, 13.0, 13.1, 13.1], "optB88-vdW": [-0.67, 0.05, 13.0, 13.1, 13.1], "RPBE": [-0.66, 0.04, 13.0, 13.1, 13.1], "bonds_at_the_saddle": "H–H 1.18 Å", "log10_prefactor": 13.4}, {"step": "H2* → H2(g)", "rev-vdW-DF2": [0.52, 0.52, 9.1, 9.9, 10.5], "r²SCAN+rVV10": [0.69, 0.69, 7.3, 8.5, 9.3], "optB88-vdW": [0.44, 0.44, 9.9, 10.6, 11.1], "RPBE": [0.28, 0.28, 11.6, 12.0, 12.3], "log10_prefactor": 14.5}], "CO*": [{"step": "CO* → CO(g)", "values": "as above"}, {"step": "CO* → C* + O*", "rev-vdW-DF2": [-0.25, 2.03, -8.7, -5.1, -2.5], "r²SCAN+rVV10": [-0.44, 2.07, -9.1, -5.4, -2.8], "optB88-vdW": [-0.18, 2.13, -9.8, -5.9, -3.2], "RPBE": [0.21, 2.42, -12.9, -8.5, -5.4], "bonds_at_the_saddle": "C–O 1.77 Å", "log10_prefactor": 12.8}]}, "the_precursor_alone": {"about": "One dose and purge of the precursor on the clean face at 400 °C, in rev-vdW-DF2's simulation.", "gases_given_off_less_taken_up_per_nm2": {"CO(g)": 560000, "Ru(CO)4(g)": -140000, "Ru3(CO)12(g)": -1600}, "left_on_each_nm2": {}, "one_of_its_routes": "Ru(CO)4(g) → Ru(s) + 4 CO(g)", "steps": [{"step": "Ru(CO)4(g) → Ru(CO)4*", "rev-vdW-DF2": [-4.19, 0.0, 0.7, 2.8, 3.7], "r²SCAN+rVV10": [-4.85, 0.0, -1.1, 1.3, 2.9], "optB88-vdW": [-3.91, 0.0, 0.6, 2.7, 3.7], "RPBE": [-2.11, 0.0, 3.7, 3.7, 3.7]}, {"step": "Ru(CO)4* → Ru(CO)3* + CO*", "values": "as above"}, {"step": "Ru(CO)3* → Ru(CO)2* + CO*", "values": "as above"}, {"step": "Ru(CO)2* → Ru(CO)* + CO*", "values": "as above"}, {"step": "Ru(CO)* → Ru* + CO*", "values": "as above"}, {"step": "CO* → CO(g)", "times": "4", "values": "as above"}, {"step": "Ru* → Ru(s)", "values": "as above"}]}, "by_thermodynamics": {"about": "Each reactant's most favourable overall reaction by itself or with the film, whatever its rate, among the calculated solids and this network's gases, by rev-vdW-DF2's free energy at 300 °C.", "Ru3(CO)12": {"reaction": "Ru3(CO)12(g) → 3 Ru(s) + 6 C(s) + 6 CO2(g)", "electronic energy, and free energy at 200, 300 and 400 °C with each gas at 1 bar, in eV": {"rev-vdW-DF2": [-5.62, -7.98, -8.47, -8.93], "r²SCAN+rVV10": [-5.62, -7.99, -8.47, -8.94], "optB88-vdW": [-5.04, -7.4, -7.89, -8.35], "RPBE": [-4.58, -6.95, -7.43, -7.9]}, "agreement": "The functionals agree on the sign at 300 °C, where they differ by up to 1.04 eV, or 13% of its mean size."}, "CH3CH2I": {"reaction": "CH3CH2I(g) → C(s) + CH4(g) + HI(g)", "electronic energy, and free energy at 200, 300 and 400 °C with each gas at 1 bar, in eV": {"rev-vdW-DF2": [-0.24, -0.93, -1.03, -1.14], "r²SCAN+rVV10": [-0.23, -0.91, -1.02, -1.12], "optB88-vdW": [-0.24, -0.92, -1.03, -1.14], "RPBE": [-0.18, -0.86, -0.97, -1.08]}, "agreement": "The functionals agree on the sign at 300 °C, where they differ by up to 0.06 eV, or 6% of its mean size."}, "H2": "none"}, "decomposition_in_the_gas": {"method": "Single points in Gaussian bases in our DFT code, on PBE0-D3(BJ) structures, for the single steps that a search with the learned potential OrbMol-v2 found likeliest. Saddles have transition-state theory's rates, and bonds that break without one a ceiling, from rejoining at every collision. The rates are for 10 Pa of the vapour in 100 Pa of N2, and are forward ones alone, so less is lost where the products rejoin. Surfaces, chains and routes of several steps aren't counted, and can be far faster. Against 5 measured rates of silanes' and aluminium alkyls' eliminations at high pressure, the rates were off by a mean factor of 18.1 in ωB97M-V, 19.8 in PBE0-D3(BJ) and 86.0 in r²SCAN-D4. As free-energy barriers, in ωB97M-V, 8 differences between them of over 0.2 eV (0.68 on average) were 29% off, and 100% had the right sign. So ωB97M-V missed our pass mark (tenfold, with differences under 50% off and 85% right in sign). No transition metal's rate was checked, nor the slowing at low pressure. These rates aren't in the simulation.", "Ru3(CO)12": {"fastest_at_400_°C": "Ru(CO)4 → Ru(CO)3 + CO", "log10 of a ceiling on the calculated channels' forward rate per second at 200, 300 and 400 °C": {"ωB97M-V": [-1.8, 1.8, 3.9], "PBE0-D3(BJ)": [0.5, 3.7, 4.4], "r²SCAN-D4": [1.1, 4.1, 5.3], "ωB97M(2)": [-1.0, 2.4, 4.8]}, "notes_on_the_results": {"doubts": ["The splitting of Ru3(CO)12 isn't counted as decomposition. In ωB97M-V, under 0.1% of the formula units in 10 Pa are single Ru(CO)4 at 100 °C, and 94.7% at 400 °C. The total lacks their reactions with each other, and the oligomers' own channels, but for a neutral ligand's loss."]}}, "CH3CH2I": {"fastest_at_400_°C": "CH3CH2I → C2H5 + I", "log10 of a ceiling on the calculated channels' forward rate per second at 200, 300 and 400 °C": {"ωB97M-V": [-9.1, -5.1, -2.4], "PBE0-D3(BJ)": [-9.4, -5.3, -2.5], "r²SCAN-D4": [-8.0, -4.2, -1.5], "ωB97M(2)": [-10.2, -6.0, -3.1], "CCSD(T)": [-10.0, -5.8, -3.0]}}, "H2": {"fastest_at_400_°C": "H2 → 2 H", "log10 of a ceiling on the calculated channels' forward rate per second at 200, 300 and 400 °C": {"ωB97M-V": [-39.8, -31.6, -25.8], "PBE0-D3(BJ)": [-38.0, -30.1, -24.5], "r²SCAN-D4": [-39.4, -31.3, -25.6], "ωB97M(2)": [-39.8, -31.6, -25.8], "CCSD(T)": [-40.2, -31.9, -26.1]}}}}, "simulated_growth": {"about": "Simulated every 25 °C. Growth is the metal's atoms a nm² in the last cycle, and counts from 0.15. It's unlimited, as in chemical vapour deposition, if it's over 30 or if a dose of the precursor by itself still deposits over a quarter as much after 200 to 1,900 s of it, on the shared steps, which lack any traps or routes that this cycle's add. That deposit may then still be changing, by tenfold or more. What one reactant deposits otherwise is named at about that share, and etching is a net loss of the metal. Such rates assume an endless supply of gas. Self-limited growth needn't be saturated, since the cycle may clear the residues that stop a reactant by itself. A window is where growth is self-limited, the metal's share of the deposit is within 9 at.% of the film's, the precursor doesn't go on depositing with its residues, and no foreign solid is named. One is named only if it's favoured at the end of every dose (in unlimited growth, of the precursor's), among the elements and the incomplete set of compounds, nearly all binary, that were calculated. The face also has to hold over one atom a nm² of each of its foreign elements, even if only in whole ligands, so a solid may be favoured within a window too. Of several, the one that gains most for each of its atoms is named, though another may be more stable. All four functionals put every checked deposition from a halide, a carbonyl or RuO4 too far uphill, by about half of its enthalpy's mean size, so a lack of growth, or etching, may be false even where they agree.", "doubt": "The precursor's carbon has no sink in the model's main runs, so any that stays shuts the face, and limits the growth by assumption. A lack of deposition by the precursor alone, or a window's upper end, is therefore no sign that it's stable. In the other limit, if its carbon can also become graphite with no barrier, which may be too easy, the precursor alone first goes on depositing at 100 °C in rev-vdW-DF2. Only bare C atoms and chains become graphite, so any other fragments can jam the face, and delay that by over 100 K.", "rev-vdW-DF2": {"outcomes": {"50 °C": "no growth of Ru, with solid C favoured", "75 to 650 °C": "unlimited growth, with solid C favoured"}, "°C": [100, 150, 200, 250, 300, 350, 400], "Ru in a cycle": [1.5, 32, 660, 8100, 97000, 190000, 140000], "Ru from the precursor alone, with no sink for its carbon": [1.7, 39, 1200, 18000, 160000, 190000, 140000], "Ru from the precursor alone, if its residues can form solids, and its carbon graphite, with no barrier": [1.7, 39, 1200, 18000, 160000, 190000, 140000], "C left in broken ligands by its first dose": [0, 0, 0, 0, 0, 0, 0], "at_50_°C_where_the_cycles_give_no_growth": {"left_on_each_nm2": {"H*": 9.5, "CO*": 5.8, "I*": 5.0, "Ru(CO)4*": 1.6}, "most_limiting_step": "CO* → CO(g), in the dose and purge of Ru3(CO)12. Its barrier on the bare face is 2.03 eV. Made ten times faster both ways, it raises the growth a few cycles later from 0.02 to 0.12, the most of 4 tried that pile up no residue. Over the last 20 of 200 more cycles the mean growth is 0.12 with that haste, and 0.02 without."}}, "r²SCAN+rVV10": {"outcomes": {"50 °C": "no growth of Ru", "75 °C": "no growth of Ru, with solid C favoured", "100 °C": "self-limited growth, with solid C favoured", "125 to 650 °C": "unlimited growth, with solid C favoured"}, "°C": [100, 150, 200, 250, 300, 350, 400], "Ru in a cycle": [0.24, 4.5, 79, 1500, 20000, 160000, 220000], "Ru from the precursor alone, with no sink for its carbon": [0.059, 4.5, 86, 1800, 22000, 170000, 220000], "Ru from the precursor alone, if its residues can form solids, and its carbon graphite, with no barrier": [0.059, 4.5, 86, 1800, 22000, 170000, 220000], "C left in broken ligands by its first dose": [0, 0, 0, 0, 0, 0, 0.009], "at_75_°C_where_the_cycles_give_no_growth": {"left_on_each_nm2": {"H*": 13, "I*": 4.9, "Ru(CO)4*": 3.1, "CO*": 0.57}, "most_limiting_step": "CO* → CO(g), in the dose and purge of Ru3(CO)12. Its barrier on the bare face is 2.22 eV. Made ten times faster both ways, it raises the growth a few cycles later from 0.011 to 0.065, the most of 4 tried that pile up no residue. Over the last 20 of 200 more cycles the mean growth is 0.065 with that haste, and 0.011 without."}}, "optB88-vdW": {"outcomes": {"50 °C": "no growth of Ru, with solid C favoured", "75 to 650 °C": "unlimited growth, with solid C favoured"}, "°C": [100, 150, 200, 250, 300, 350, 400], "Ru in a cycle": [1.8, 82, 1700, 19000, 230000, 200000, 140000], "Ru from the precursor alone, with no sink for its carbon": [2.2, 130, 3200, 42000, 250000, 200000, 140000], "Ru from the precursor alone, if its residues can form solids, and its carbon graphite, with no barrier": [2.2, 130, 3200, 42000, 250000, 200000, 140000], "C left in broken ligands by its first dose": [0, 0, 0, 0, 0, 0, 0], "at_50_°C_where_the_cycles_give_no_growth": {"left_on_each_nm2": {"CO*": 12, "I*": 6.9, "H*": 3.9}, "most_limiting_step": "CO* → CO(g), in the dose and purge of Ru3(CO)12. Its barrier on the bare face is 1.99 eV. Made ten times faster both ways, it raises the growth a few cycles later from 0.038 to 0.22, the most of 3 tried that pile up no residue. Over the last 20 of 200 more cycles the mean growth is 0.22 with that haste, and 0.038 without."}}, "RPBE": {"outcomes": {"50 to 625 °C": "unlimited growth, with solid C favoured", "650 °C": "unlimited growth"}, "°C": [100, 150, 200, 250, 300, 350, 400], "Ru in a cycle": [1100, 18000, 130000, 160000, 150000, 140000, 140000], "Ru from the precursor alone, with no sink for its carbon": [1200, 21000, 140000, 160000, 150000, 140000, 140000], "Ru from the precursor alone, if its residues can form solids, and its carbon graphite, with no barrier": [1200, 21000, 140000, 160000, 150000, 140000, 140000], "C left in broken ligands by its first dose": [0, 0, 0, 0, 0, 0, 0]}, "rev-vdW-DF2, if every adsorbate crowds every other": {"50 °C": "no growth of Ru", "75 to 200 °C": "unlimited growth, with solid C favoured", "225 to 250 °C": "unlimited growth", "275 to 375 °C": "unlimited growth, with solid C favoured", "400 to 525 °C": "unlimited growth", "550 to 650 °C": "unlimited growth, with solid C favoured"}, "rev-vdW-DF2, if a metal atom can join or leave the film with one halogen, as at a kink": {"50 °C": "no growth of Ru, with solid C favoured", "75 to 650 °C": "unlimited growth, with solid C favoured"}}, "one_simulated_cycle": {"about": "Cycle 100 of rev-vdW-DF2's simulation at 75 °C, on each nm². Only the largest amounts are given.", "doses": [{"dose": "Ru3(CO)12", "gases_given_off_less_taken_up": {"CO(g)": 1.4, "H2(g)": 0.68, "Ru3(CO)12(g)": -0.12}, "left_after_its_purge": {"CO*": 11, "I*": 6.9, "H*": 4.0, "Ru(CO)4*": 0.3, "CH*": 0.053}}, {"dose": "CH3CH2I", "gases_given_off_less_taken_up": {"H2(g)": 0.053, "CO(g)": 0.045}, "left_after_its_purge": {"CO*": 12, "I*": 6.9, "H*": 3.9}}, {"dose": "H2", "gases_given_off_less_taken_up": {"H2(g)": -0.73}, "left_after_its_purge": {"CO*": 12, "I*": 6.9, "H*": 5.3, "CH*": 0.054}}]}, "simulated_window_up_to_400_°C": {"rev-vdW-DF2": "none", "r²SCAN+rVV10": "none", "optB88-vdW": "none", "RPBE": "none", "agreement": "No functional has one.", "rev-vdW-DF2, if every adsorbate crowds every other": "none", "rev-vdW-DF2, if a metal atom can join or leave the film with one halogen, as at a kink": "none", "self-limited growth, without the window's other conditions": {"rev-vdW-DF2": "none", "r²SCAN+rVV10": "100 °C", "optB88-vdW": "none", "RPBE": "none"}}}